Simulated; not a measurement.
{"formula": "PbMgMn2F8", "space_group": "Cmmm", "property": "effective masses", "method": {"name": "r²SCAN+U without spin–orbit coupling or phonons, as the bare bands' conductivity masses, averaged over each edge's carriers at 300 K", "program": "The DFT code and BoltzTraP2 26.3.1"}, "notes": ["A carrier's mass is the harmonic mean over directions.", "The distance to the next band is the least at one k-point, among the states within 0.1 eV of the edge.", "Spin–orbit coupling on its heavy atoms can change the masses markedly.", "The moments are held in their order, which a real crystal may have lost at 300 K. Another order, even of nearly the same energy, can halve or double a heavy mass.", "These masses can depend strongly on the U, and with the same U two codes differed by a quarter in one of our tests. Real carriers in such a crystal may hop as small polarons, which are left out.", "Coordinates of k are in the reciprocal axes of the conventional cell.", "The remaining notes are on the crystal's structure and ground state.", "In our tests on five chlorides and bromides, the gap in r²SCAN with a U was up to 1.5 eV too narrow. We have tested no fluoride, whose gap may be several eV too narrow.", "With spin–orbit coupling a gap in r²SCAN+U is usually too narrow, so it needn't be nearer the real one than the gap without.", "r²SCAN+U can choose the wrong magnetic order, or give one to a crystal that really has none."], "caution": "Some of these results are doubtful; see the notes after them.", "structure": {"cell": {"a": 6.919, "b": 7.141, "c": 6.847}, "sites": [["Pb", "2a", 0, 0, 0], ["Mg", "2d", 0, 0, 0.5], ["Mn", "4l", 0, 0.5, 0.2678], ["F", "4i", 0, 0.3311, 0], ["F", "4j", 0, 0.2919, 0.5], ["F", "8o", 0.2, 0, 0.2925]], "relaxed_in": "r²SCAN+U (U = 1.7 eV on Mn)", "starting_structure": "a calculated one from the Alexandria database"}, "values": {"electron_mass_mₑ": 1.0, "electron_masses_by_direction_mₑ": {"along a": 0.77, "along b": 1.1, "along c": 1.3}, "electron_density_of_states_mass_mₑ": 1.6, "effective_density_of_conduction_states_at_300_K_per_cm3": 5e+19, "conduction_bottom_at": "zone-boundary point k = (0.5, 0.5, 0)", "distance_to_the_next_conduction_band_of_its_spin_eV": 1.42, "hole_mass_mₑ": 6.5, "hole_masses_by_direction_mₑ": {"along a": 2.5, "along b": 25, "along c": 37}, "hole_density_of_states_mass_mₑ": 14, "effective_density_of_valence_states_at_300_K_per_cm3": 1.3e+21, "valence_top_at": "near k = (0.55, 0.02, 0.5)", "distance_to_the_next_valence_band_of_its_spin_eV": 0.25}, "ground_state": {"method": "r²SCAN+U", "program": "dft", "energy_above_hull_meV_per_atom": 60, "magnetic_order": "antiferromagnetic"}, "notes_on_the_results": {"on_the_method": {"known_error": "We have no test on magnets or on bands as narrow as its holes', whose masses depend strongly on the functional and the U, and whose real carriers often hop as small polarons."}}, "run_times": {"this_property": ["r²SCAN+U single point with band energies, 5 runs (12 atoms, 216 k-points, spin-polarised): from 17 s (bands at 62 k-points) to 2.0 min (bands at 320 k-points) on 16 vCPUs (Intel Xeon), summing to 4.7 min.", "r²SCAN+U single point with band energies (12 atoms, 216 k-points, bands at 1 k-point, spin-polarised): 48 s on 4 vCPUs (Intel Xeon).", "BoltzTraP2, band interpolation and Boltzmann transport (12 atoms, 6 bands, 502 irreducible k-points): 8 s on 4 vCPUs (Intel Xeon).", "Together these used 79 vCPU-minutes."]}}